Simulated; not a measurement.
{"formula": "SrB4S7", "space_group": "Pmn2_1", "property": "large polarons", "method": {"name": "r²SCAN, by Fröhlich's model and Feynman's solution of it, from the band masses, the Born charges and the vibrations at Γ", "program": "dft", "known_error": "In our tests on six simple semiconductors and halides, the electrons' coupling lay within 20% of the value that follows from measurements in five (listed by Devreese, arXiv:cond-mat/0004497) and was half of it in CuCl (whose measured phonon we took from memory), and holes, edges of d or f bands and compounds of Pb, Bi or Po weren't tested."}, "notes": ["Masses are in electron masses, at the polar phonons' energy from each band edge, and α is the Fröhlich coupling. The model leaves out short-range forces, which can trap a carrier whatever its α.", "Here k is in the reciprocal vectors of the cell that is given.", "The remaining notes are on the crystal's structure and ground state.", "The gap in r²SCAN is typically 20 to 30% too narrow, by our tests."], "values": {"electron_frohlich_coupling": 1.88, "electron_polaron_binding_meV": 48, "electron_polaron_mass_m_e": null, "hole_frohlich_coupling": null, "hole_polaron_binding_meV": null, "hole_polaron_mass_m_e": null, "mean_longitudinal_polar_phonon_meV": 25}, "structure": {"cell": {"a": 13.227, "b": 5.511, "c": 5.321}, "sites": [["Sr", "2a", 0, 0.1918, 0], ["B", "4b", 0.1232, 0.6716, 0.4073], ["B", "4b", 0.248, 0.1755, 0.4263], ["S", "2a", 0, 0.8172, 0.5263], ["S", "4b", 0.1252, 0.337, 0.5013], ["S", "4b", 0.1259, 0.7137, 0.0487], ["S", "4b", 0.2392, 0.8418, 0.549]], "relaxed_in": "r²SCAN", "starting_structure": "a calculated one from the Alexandria database"}, "ground_state": {"method": "r²SCAN", "program": "dft", "energy_above_hull_meV_per_atom": 15, "magnetic_order": "none"}, "notes_on_the_results": {"notes": ["ε∞ is 5.92 and ε₀ is 10.8, and 1/ε∞ − 1/ε₀, as a mean over directions, is 0.0757. The longitudinal polar modes that screen most lie between 12 and 88 meV. One mean stands for them only roughly.", "Electrons, at Γ: the conductivity mass is 0.63, and α uses ⟨√m⟩² = 0.94. Summed over the polar modes, α is 1.88, and with a mean phonon of 25 meV the length √(ħ/2mω) is 12.8 Å. The polaron is bound by 47.6 meV, and its mass is 1.1. With the band's anisotropy, the coupling adds to the polaron's mass, to first order, as α = 2.65 would in a round band. By direction and band, the masses run from about 0.31 to 8.3 or more, so one mass stands for them only roughly. The conductivity mass and the polaron's mass are unsure, since they depend on how the band is interpolated and averaged between the calculated directions. So the polaron's mass counts as no value. Another valley at a point near k = (0, 0.5, 0.42), 0.11 eV further from the gap, is left out.", "Holes, at a point near k = (0.33, 0, 0.43): the conductivity mass is 1.9, and α uses ⟨√m⟩² = 2.4. Summed over the polar modes, α is 3.05, and with a mean phonon of 25 meV the length √(ħ/2mω) is 8.0 Å. The polaron is bound by 78.3 meV, and its mass is 4.2. With the band's anisotropy, the coupling adds to the polaron's mass, to first order, as α = 3.69 would in a round band. By direction and band, the masses run from about 0.89 to 13 or more, so one mass stands for them only roughly. The band is no ellipsoid, and by a rough estimate its warping could change the polaron's mass by over a fifth. None of these numbers for the holes counts as a value, since in r²SCAN another valley at Γ, or a flat stretch of the band, lies within 0.05 eV of their edge, and the model leaves that out.", "Each band within 0.12 eV of an edge is calculated out to 0.4 Å⁻¹ from it, and interpolated smoothly between the calculated directions. The conductivity mass is from the carriers' mean squared speed in those bands, by Boltzmann's weights. Their kT is set to two fifths of the phonons' energy, so that a parabolic band's current would be carried at that energy.", "For the coupling and the range of masses, a band is taken as a parabola in each direction, which understates α and the polaron's mass where it flattens further out. Where it doesn't reach the phonons' energy, the parabola is fitted where it comes nearest to that, and is rough. In the coupling, a split-off band counts by its Boltzmann factor at 300 K, or is left out if it's over 0.04 eV away and flat in some direction. A polaron's mass is the conductivity mass times the factor that Feynman's whole solution gives for the ellipsoid that best fits its band."]}, "run_times": {"this_property": ["r²SCAN DFPT Γ-point phonons, permittivity and Born charges with their ground state (24 atoms, 24 k-points, further k-points of its own for the field's response): 71 s on 16 vCPUs (AMD EPYC).", "r²SCAN single point with band energies, 2 runs (24 atoms, 24 k-points): 17 s (bands at 56 k-points) and 60 s (bands at 197 k-points) on 16 vCPUs (AMD EPYC).", "r²SCAN single point with band energies, 5 runs (24 atoms, 24 k-points): from 17 s (bands at 1 k-point) to 25 s (bands at 15 k-points) on 4 vCPUs, summing to 1.7 min.", "Together these used 46 vCPU-minutes."]}}